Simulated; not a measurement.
{"formula": "Rb2NaYF6", "space_group": "Fm-3m", "property": "electric field gradients and quadrupole couplings", "method": {"name": "r²SCAN", "program": "dft", "known_error": "In our tests on 74 crystals, 83 quadrupole couplings of various elements lay typically 10% from the measured ones, and within 25% four times in five, though small ones can be far off."}, "notes": ["The gradients are for atoms at rest. Vzz is the tensor's principal value of largest size.", "The remaining notes are on the crystal's structure and ground state.", "The gap of a halide in r²SCAN is typically 25 to 35% too narrow, by our tests."], "values": {"sites": {"Rb": {"Vzz_1e21_V_per_m2": 0.0}, "Na": {"Vzz_1e21_V_per_m2": 0.0}, "Y": {"Vzz_1e21_V_per_m2": 0.0}, "F": {"Vzz_1e21_V_per_m2": 0.2, "asymmetry": 0.0, "Vzz_axis": "along ⟨100⟩ (along its bonds to Na and Y)"}}}, "structure": {"cell": {"a": 8.829}, "sites": [["Rb", "8c", 0.25, 0.25, 0.25], ["Na", "4a", 0, 0, 0], ["Y", "4b", 0.5, 0.5, 0.5], ["F", "24e", 0.2554, 0, 0]], "relaxed_in": "r²SCAN", "starting_structure": "a measured one from the Crystallography Open Database"}, "ground_state": {"method": "r²SCAN", "program": "dft", "energy_above_hull_meV_per_atom": 3, "magnetic_order": "none"}, "notes_on_the_results": {"notes": ["Among the atoms of F, Vzz lies along 3 different directions.", "By Löwdin's projections, F's p orbital along the axis of Vzz holds 1.89 electrons, and the two across it 1.92 each on average. These counts move charge from anions to cations, so they compare only between sites with like neighbours, and to about 0.03 electron. In our tests an imbalance of under 0.2 electron followed the gradient poorly."]}, "run_times": {"this_property": ["r²SCAN single point with electric field gradients (10 atoms, 6×6×6 k-mesh): 5 s on 4 vCPUs (AMD EPYC).", "r²SCAN single point (10 atoms, 6×6×6 k-mesh): 5 s on 4 vCPUs (AMD EPYC).", "Together these used 40 vCPU-seconds."]}}